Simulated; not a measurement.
{"formula": "MgZn3(CO3)4", "space_group": "R-3", "property": "spin–orbit splittings at the band edges", "method": {"name": "r²SCAN with spin–orbit coupling", "program": "dft", "known_error": "In our tests on 11 semiconductors with no atom heavier than tellurium, r²SCAN's split-off energies were typically 5% under the measured ones (in Carrier and Wei, arXiv:cond-mat/0403409), while its gaps are usually too narrow, and its spin splittings have had only one test against measurement (Sakano et al., arXiv:1205.3005)."}, "notes": ["The bands, and so the gap, were made self-consistent with spin–orbit coupling, with no atom moved.", "The crystal has an inversion, which with time reversal keeps every level twofold, so no band's spins are split.", "Coordinates of k are in the reciprocal axes of the conventional cell.", "The remaining notes are on the crystal's structure and ground state.", "The gap in r²SCAN is typically 20 to 30% too narrow, by our tests."], "values": {"r²SCAN_gap_without_the_coupling_eV": 4.56, "r²SCAN_gap_with_the_coupling_eV": 4.56, "valence_top_at": "zone-boundary point k = (0.5, 0, 0.5)", "conduction_bottom_at": "zone-boundary point k = (0, 0, 1.5)", "valence_spin_splitting_meV": 0, "valence_spin_splitting_coefficient_α_eV_Å": 0, "conduction_spin_splitting_meV": 0, "conduction_spin_splitting_coefficient_α_eV_Å": 0}, "structure": {"cell": {"a": 4.647, "c": 29.899}, "sites": [["Mg", "3a", 0, 0, 0], ["Zn", "3b", 0, 0, 0.5], ["Zn", "6c", 0, 0, 0.2502], ["C", "6c", 0, 0, 0.125], ["C", "6c", 0, 0, 0.375], ["O", "18f", 0.0003, 0.2767, 0.875], ["O", "18f", 0.0041, 0.7256, 0.6251]], "relaxed_in": "r²SCAN", "starting_structure": "a guess, made by putting other elements into another crystal's structure, and relaxing or resizing it with learned potentials"}, "ground_state": {"method": "r²SCAN", "program": "dft", "energy_above_hull_meV_per_atom": 0, "magnetic_order": "none"}, "notes_on_the_results": {"notes": ["Without the coupling, neither edge is a threefold level that lies clear of the other bands, so no split-off energy is given."]}, "run_times": {"this_property": ["r²SCAN+SOC single point with band energies (20 atoms, 50 k-points, with a search for the band edges over many further k-points): 18 s on 16 vCPUs (AMD EPYC)."]}}